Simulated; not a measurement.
{"material": "amorphous B₅₉N₄₁ at 2.877 g/cm³", "family": "covalent amorphous films", "design": {"base": "B", "second": "N", "second_percent": 41, "third": null, "third_percent": 0, "fourth": null, "fourth_percent": 0, "packing": 85}, "nominal_atomic_percent": {"B": 59.0, "N": 41.0}, "method": "Learned potentials (NEPs) cooled 6 melts of about 100 atoms (starting temperature 4500 to 5400 K) at 9.8 to 170 K/ps, at the design's density. Of several coolings of each, the amorphous one of lowest energy was annealed by the learned potential PET-MAD. The amorphous ones were 5 from NEP89. r²SCAN+rVV10 then relaxed each glass's atoms at 0 K. Springs hindered gas molecules from forming while it was hot, and where there is Si they also hinder any O from bonding to C or H. The density is an input. So fast a quench leaves far more dangling bonds than a real film has, and the composition may really crystallise or unmix. VASP then calculated the cells in r²SCAN+rVV10 at one k-point, without spin. A cell counts as relaxed if no force is over 0.15 eV/Å. A learned potential proposes how the ions follow a strain or a field, and directions in which it slides are pinned. That can leave one cell's modulus a fifth too high. The moduli are Voigt's averages, an upper bound. Neighbours are counted within 0.4 Å of the sum of their covalent radii but not across four-membered rings, and their means are over the atoms other than hydrogen. The mean bond length averages each kind of bond's median, and leaves out bonds to hydrogen. The formation energy is from the elements' crystals and molecules, whose runs had their own cutoff and k-meshes, with no correction. The electrons' responses are plain r²SCAN's. The spectrum is of independent electrons on a finer mesh, with the empty bands raised by HSE06's shift. The index is at 633 nm, from ε∞ in a finite field, with that spectrum's dispersion. A defect's absorption can pull a cell's index below √ε∞.", "check_against_measurements": {"summary": "Against measurements on deposited films, at their measured densities, this method's mean error, and its root-mean-square error in a change, were: Young's modulus 15% high and 31% (9 cases, and 4 with no value); index 31% high and 76% (10 cases, and 7 with no value); dielectric constant κ 4% low and 23% (13 cases, and 1 with no value). Over amorphous materials of all sorts, they were 1% high and 2% for 50 bond lengths, and 1% high and 13% for 53 coordination numbers. The index did no better than predicting no change. No formation energy or thermal conductivity was compared.", "properties": {"Young's modulus": {"bar": "missed, with an error in a change of 31%, against a bar of 22% and 143% for predicting no change", "least_change_taken_as_resolved": "37%"}, "dielectric constant κ": {"bar": "missed, with an error in a change of 23%, against a bar of 15% and 40% for predicting no change", "least_change_taken_as_resolved": "27%"}, "mean bond length": {"bar": "missed, with an error in a change of 2.7% among films, against a bar of 2% and 22% for predicting no change", "least_change_taken_as_resolved": "4%"}, "mean coordination number": {"bar": "missed, with an error in a change of 13% (15% among films), against a bar of 10% and 69% for predicting no change", "least_change_taken_as_resolved": "17%"}}, "failed": {"refractive index": "an error in a change of 76%, against a bar of 3.5% and 18% for predicting no change"}}, "caution": "Some of these results are doubtful; see the notes after them.", "density_g_per_cm3": {"mean": 2.877, "standard_error": 0.0, "cells": 5}, "youngs_modulus_gpa": {"mean": 442.642, "standard_error": 10.873, "cells": 4}, "refractive_index": {"mean": 2.685, "standard_error": 0.054, "cells": 2}, "mean_coordination": {"mean": 3.784, "standard_error": 0.032, "cells": 5}, "mean_bond_length_angstrom": {"mean": 1.577, "standard_error": 0.007, "cells": 5}, "formation_energy_ev_per_atom": {"mean": -0.659, "standard_error": 0.008, "cells": 5}, "pressure_gpa": {"mean": 5.951, "standard_error": 1.544, "cells": 5}, "reuss_lower_bound_on_youngs_modulus_gpa": 416.579, "neighbours": {"B": {"B": {"number": 1.424, "median_distance_angstrom": 1.762}, "N": {"number": 2.495, "median_distance_angstrom": 1.524}}, "N": {"B": {"number": 3.59, "median_distance_angstrom": 1.524}}}, "notes_on_the_results": {"remarks": ["1 of the 6 melts ended with crystallites or stacked layers, and is left out.", "Cell 2 gave no response to a field. Its ε∞ was very uneven or far too large, as a level in the gap can make it, and is left out.", "Cell 3 gave no ions' response. The learned potential, which proposes the ions' moves, kept sliding into other minima.", "Cell 3 gave no elastic constants. The learned potential, which proposes the ions' moves, kept sliding into other minima.", "HSE06's highest filled and lowest empty levels at Γ, which may be a defect's, lie 1.79, 1.08, 1.82 eV apart in the cells. It puts the six levels on each side of the gap 0.70 eV further apart, on average, than r²SCAN does.", "The cells' own indices are 2.631, 2.739.", "These cells' mean spectrum absorbs at the index's wavelength (α is about 60,000 cm⁻¹), so that figure is the real part."]}, "run_times": ["melt and quenches on learned NEPs in LAMMPS, and an anneal on PET-MAD-S 1.6, 6 runs (100 atoms): 5,444 to 7,251 s each on 4 vCPUs (AMD EPYC).", "r²SCAN+rVV10 relaxation in VASP, 5 runs (100 atoms): 469 to 583 s each on 16 vCPUs (AMD EPYC).", "r²SCAN response to a field in VASP, 3 runs (100 atoms): 608 to 1,284 s each on 16 vCPUs (AMD EPYC).", "r²SCAN+rVV10 force constants in VASP, 2 runs (100 atoms): 398 to 745 s each on 16 vCPUs (AMD EPYC, Intel Xeon).", "r²SCAN+rVV10 elastic constants in VASP, 4 runs (100 atoms): 692 to 1,624 s each on 16 vCPUs (AMD EPYC).", "HSE06 levels in VASP, 3 runs (100 atoms): 52 to 67 s each on 16 vCPUs (AMD EPYC).", "r²SCAN optical spectrum in VASP, 3 runs (100 atoms): 177 to 328 s each on 16 vCPUs (AMD EPYC).", "r²SCAN+rVV10 force constants in VASP, with no result: 412 s on 16 vCPUs (AMD EPYC).", "r²SCAN+rVV10 elastic constants in VASP, with no result: 381 s on 16 vCPUs (AMD EPYC)."]}